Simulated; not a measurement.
{"formula": "MgZrPd2Bi2", "space_group": "I-42d", "property": "lattice thermal conductivity", "of": {"temperature_K": 300}, "method": {"name": "the phonons' Boltzmann equation with three-phonon, four-phonon and isotope scattering but none by electrons, and wave-like tunnelling between branches, on forces from r²SCAN", "program": "The DFT code, phono3py 4.13 and FourPhonon 1.3, with our own scripts for the force constants", "known_error": "In our test of r²SCAN near 300 K on 44 crystals that are bonded in three dimensions, it lay typically 13% above single crystals' measured values and 50% above polycrystals', and one in ten was off by a factor of 2. None of those was a metal or a magnet, or held hydrogen."}, "notes": ["The crystal is taken as perfectly ordered, and any mixing of its elements on one kind of site, as in a solid solution, would usually lower the conductivity, and greatly if their masses differ widely.", "The conductivity is a mean over directions, for the perfect lattice as it is at 0 K, whether or not that survives to this temperature.", "The force constants were fitted to the forces in 118 randomly displaced supercells, without the long-range forces of Born charges, which need a gap.", "In r²SCAN the crystal has no gap, or one of under 0.1 eV. Heat that electrons carry, which is most of a good metal's, is left out, and so is their scattering of phonons. In our test, InAs, InSb and black phosphorus, whose calculated gaps are under 0.1 eV, came within 13% of their measured conductivities. Cu, TiC and θ-TaN came within 15% of the lattice's part in published calculations that have that scattering, but W was 4 times as high. Al was about 2 to 3.5 times as high as published even without it. TiN, HfN, TaC and NbC, which were checked for their high values, were 4 to 9 times as high as published lattice parts.", "The strongest bonds set the cubic forces' share, which says little of a loosely held atom.", "The carriers' medians are weighted by the heat that each mode carries, and that of the free path needn't be the product of the other two. These medians follow whichever modes still carry the heat, so more scattering can raise them.", "Branches are counted from the lowest at each wavevector.", "The phonons' mesh has 810 wavevectors, and a listed mode's share of the heat is that of all its equivalent wavevectors together. The modes nearest Γ also stand for the longer waves that the mesh misses, so their shares, and those of the lowest frequencies, depend on the mesh.", "Tunnelling between branches is in the conductivity, and is left out of the shares of the heat and of the medians.", "The heat capacity and the diffusivity too are the vibrations' alone.", "The supercells' electrons are smeared by 0.2 eV, which weakens any anomaly that comes from the Fermi surface.", "Wavevectors q are in the reciprocal axes of the conventional cell.", "The vibrations are calculated without spin–orbit coupling, which can shift them with such heavy atoms."], "caution": "The crystal's structure or ground state is in some doubt; see the notes after the results.", "structure": {"cell": {"a": 6.465, "c": 12.996}, "sites": [["Mg", "4a", 0, 0, 0], ["Zr", "4b", 0, 0, 0.5], ["Pd", "8d", 0.2623, 0.25, 0.125], ["Bi", "8c", 0, 0, 0.2454]], "relaxed_in": "r²SCAN", "starting_structure": "a calculated one from the Open Quantum Materials Database"}, "values": {"conductivity_W_per_m_K": 4.9, "conductivity_by_axis_W_per_m_K": {"a": 5.0, "b": 5.0, "c": 4.7}, "isotopically_pure_conductivity_W_per_m_K": 4.9, "conductivity_in_100_nm_grains_W_per_m_K": 2.6, "conductivity_by_axis_within_one_100_nm_grain_W_per_m_K": {"a": 2.7, "b": 2.7, "c": 2.6}, "frequency_below_which_heat_is_carried_in_100_nm_grains_cm-1": {"50%": 45, "90%": 83}, "percent_of_heat_by_the_lowest_three_branches_in_100_nm_grains": 73, "lattice_thermal_diffusivity_mm2_per_s": 2.8, "isochoric_heat_capacity_MJ_per_m3_K": 1.76, "heat_carriers": {"median_free_path_nm": 77, "median_speed_km_per_s": 1.9, "median_lifetime_ps": 35, "percent_of_heat_capacity_that_carries_half_the_heat": 0.8}, "frequency_below_which_heat_is_carried_cm-1": {"50%": 37, "90%": 72}, "percent_of_heat_by_frequency_cm-1": {"0 to 20": 17, "20 to 30": 17, "30 to 40": 24, "40 to 50": 18, "50 to 60": 7, "60 to 70": 7, "70 to 80": 4, "80 to 90": 3, "over 90": 3}, "percent_of_heat_by_branch": {"1": 27, "2": 28, "3": 30, "4": 2, "5": 2, "6": 2, "7 to 36": 10}, "modes_that_carry_the_most_heat": [{"branch": 3, "at": "q = (1/9, 0, 0)", "equivalent_wavevectors": 4, "frequency_cm-1": 22, "speed_km_per_s": 3.8, "lifetime_ps": 130, "percent_of_heat": 5.7}, {"branch": 3, "at": "q = (1/9, 0, 1/5)", "equivalent_wavevectors": 8, "frequency_cm-1": 30, "speed_km_per_s": 3.8, "lifetime_ps": 66, "percent_of_heat": 4.7}, {"branch": 3, "at": "q = (1/9, 1/9, 1/5)", "equivalent_wavevectors": 8, "frequency_cm-1": 38, "speed_km_per_s": 3.8, "lifetime_ps": 64, "percent_of_heat": 4.1}, {"branch": 2, "at": "q = (1/9, 0, 1/5)", "equivalent_wavevectors": 8, "frequency_cm-1": 16, "speed_km_per_s": 2.1, "lifetime_ps": 140, "percent_of_heat": 3.0}, {"branch": 2, "at": "q = (1/9, 0, 0)", "equivalent_wavevectors": 4, "frequency_cm-1": 13, "speed_km_per_s": 2.1, "lifetime_ps": 170, "percent_of_heat": 2.4}, {"branch": 1, "at": "q = (1/9, 0, 0)", "equivalent_wavevectors": 4, "frequency_cm-1": 12, "speed_km_per_s": 2.0, "lifetime_ps": 160, "percent_of_heat": 2.0}, {"branch": 3, "at": "q = (1/9, 1/9, 0)", "equivalent_wavevectors": 4, "frequency_cm-1": 32, "speed_km_per_s": 3.8, "lifetime_ps": 54, "percent_of_heat": 1.9}, {"branch": 3, "at": "q = (1/9, 0, 2/5)", "equivalent_wavevectors": 8, "frequency_cm-1": 45, "speed_km_per_s": 3.5, "lifetime_ps": 35, "percent_of_heat": 1.6}], "heat_capacity_weighted_anharmonic_linewidth_percent_of_frequency": 0.97, "cubic_forces_at_classical_thermal_displacements_percent_of_harmonic": 17, "four_phonon_percent_of_heat_carrying_phonons_scattering": 6, "tunnelling_percent_of_conductivity": 2}, "ground_state": {"method": "r²SCAN", "program": "dft", "energy_above_hull_meV_per_atom": 0, "magnetic_order": "none"}, "notes_on_the_results": {"notes": ["The conductivity would be 7% higher without four-phonon scattering, and unchanged in the relaxation-time approximation.", "Our own correction for the longest sound waves, which phono3py's mesh samples poorly, gives 12% of the conductivity.", "The grains' walls are taken to scatter every phonon. The conductivity in grains includes 0.12 W/(m K) of tunnelling, which was calculated again with the walls' scattering added to the modes' widths. The values by axis within one grain include tunnelling.", "By the fitted force constants, the lowest optical mode at Γ is 68 cm⁻¹, moving the atoms mostly perpendicular to c, with 76% of its kinetic energy on Bi and 21% on Pd; and the lowest mode of the waves that double the cell, at the zone-boundary point q = (0, 0, 1), is 45 cm⁻¹, moving the atoms mostly perpendicular to c, with 62% of its kinetic energy on Bi and 28% on Pd. A mode can be low because its atoms are heavy, so these shares needn't show which atom is held most loosely.", "A separate calculation of its harmonic spectrum, by frozen waves, found no imaginary mode at its own wavevectors.", "The remaining notes are on the crystal's structure and ground state.", "The ground state's bands, in r²SCAN, touch or overlap only slightly, and that functional can close a real gap."]}, "run_times": {"this_property": ["Drawing of randomly displaced supercells: 2 s on 4 vCPUs (AMD EPYC).", "r²SCAN single point, 122 runs: from 13 s (36 atoms, 16 k-points) to 87 s (60 atoms, 60 k-points) on 16 vCPUs, summing to 62 min.", "phono3py and FourPhonon, phonon Boltzmann transport with three-phonon scattering and randomly sampled four-phonon processes, after a fit of force constants to given forces (12 atoms, 810 three-phonon q-points): 3.6 min on 16 vCPUs (AMD EPYC).", "Together these used 18 vCPU-hours."]}}